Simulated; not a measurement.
{"molecule": "styrene", "what": "The cross section and rate for the ionisation of styrene by electrons, with its polarisability, in the gas", "formula": "C8H8", "smiles": "C=Cc1ccccc1", "about": "Each species is calculated as one molecule in vacuum, in its lowest form found. Molecules are chosen to fill series, and some have never been made.", "series": ["The ions of the benzenes PhX, in the gas"], "method": {"structure": "The lowest form found of the neutral, a singlet, from starts that the learned potential OrbMol-v2 proposed. It was relaxed in ωB97X-D3(BJ), in PySCF.", "cross_section": "The binary-encounter-Bethe (BEB) model of Kim and Rudd (Phys. Rev. A 50, 3954), a formula with no fitted constant, on the binding and kinetic energies of Hartree–Fock orbitals from PySCF 2.15.1. Those are in def2-TZVP. The level with the largest share (99%) of the orbital that ωB97X-D3(BJ)'s ion lacks is moved to ωB97M-V's vertical ionisation energy, as is any that lies above that, and the others keep Hartree–Fock's energies, which are often too deep. The rates depend strongly on those levels, so they're rougher than the peak. It's the total over all the ions that a collision gives, but leaves out excitation followed by autoionisation. Orbitals of like energies are listed together.", "on_G₀W₀'s_levels": "The same sum, on ωB97X-D3(BJ)'s orbitals in that basis, with their binding energies from PySCF's G₀W₀ (density-fitted, by analytic continuation), and with no level moved. Each estimates a band of the photoelectron spectrum, without spin–orbit coupling, though beyond about 20 eV a real band often breaks up into satellites. Levels that DFT puts deeper than 40 eV only keep DFT's energies, and are marked so. A level's make-up is Löwdin's, in the free atoms' orbitals.", "dipole_and_polarisability": "ωB97M-V without its VV10 term, in PySCF, with all electrons in x2c-TZVPPall and diffuse functions. The polarisability is the electronic part alone, from the dipole in small static fields."}, "checks_against_measurements": ["On 13 measured peak cross sections of main-group molecules (etchants, CO2 and halides of Si, Ga, Ge and Sn), BEB on Hartree–Fock's levels is off by a mean of 1.54 Å² (20.6%), and it misses the limits that were set beforehand (20% in values, 50% in their differences, and 85% of those with the right sign). Its mean signed error is -9.8%, and its largest is 3.71 Å². Its differences between related molecules are 38% off, and 10 of the 11 that are clearly not zero have the right sign. On those 13, BEB on G₀W₀'s levels is off by 22.7%, and misses the limits too. On 7 more (alcohols, oxides of nitrogen and C2H2), which are too few to judge, the two are off by 12.5% and 20.6%, or 16.1% and 19.5% with a rough value for SiMe4.", "The rates, and the cross sections away from the peak, aren't checked.", "On 240 measured photoelectron bands up to 20 eV, of 50 small closed-shell molecules with no metal (matched in order), G₀W₀ is off by a mean of 0.24 eV (1.6%) and at most 1.0 eV, which passes the limit of 3% that was set beforehand. On 58 measured first bands of closed shells, many with heavy atoms, G₀W₀ is off by a mean of 0.15 eV (1.3%) and at most 0.5 eV, which passes the limit of 3% that was set beforehand. Radicals' aren't checked.", "On 16 measured polarisabilities (of hydrides, halides, three metallocenes and OsO4), ωB97M-V is off by a mean of 0.31 Å³ (3.6%), which passes the limit of 6% that was set beforehand, as do its trends. Its mean signed error is -2.2%, and its largest is 0.93 Å³. Its differences between related molecules are 11% off, and 23 of the 23 that are clearly not zero have the right sign."], "vertical_ionisation_energy_eV": {"ωB97M-V": 8.44, "PBE0-D3(BJ)": 8.32, "r²SCAN-D4": 8.25, "B2GP-PLYP-D3(BJ)": 8.49, "CCSD(T)": 8.64}, "Hartree–Fock_orbitals_[binding_eV,kinetic_eV,electrons]": [[8.3, 29.2, 2, "moved to the ionisation energy"], [9.2, 27.9, 2], [11.1, 26.0, 2], [13.3, 37.6, 4], [13.9, 23.7, 2], [14.3, 33.3, 2], [15.7, 37.0, 2], [15.9, 32.9, 2], [16.5, 32.4, 2], [17.2, 36.4, 2], [17.7, 32.9, 2], [19.0, 27.0, 2], [20.8, 35.6, 2], [22.4, 38.7, 2], [23.1, 38.5, 2], [26.9, 43.0, 2], [27.6, 42.1, 2], [29.1, 40.7, 2], [31.5, 39.2, 2], [305.8, 435.9, 16]], "BEB_cross_section_Å²": {"10 eV": 0.467, "12 eV": 1.33, "15 eV": 2.96, "20 eV": 6.35, "30 eV": 11.6, "50 eV": 16.2, "70 eV": 17.1, "100 eV": 16.6, "200 eV": 13.1, "500 eV": 7.69, "1000 eV": 4.66}, "its_peak": {"eV": 74, "Å²": 17.1}, "BEB_rate_coefficient_for_Maxwellian_electrons_m³_per_s": {"kT = 2 eV": {"value": 6.7e-16, "with_the_methods'_highest_and_lowest_ionisation_energies": [6.2e-16, 7.2e-16]}, "kT = 3 eV": {"value": 4.4e-15, "with_the_methods'_highest_and_lowest_ionisation_energies": [4.2e-15, 4.6e-15]}, "kT = 5 eV": {"value": 2.5e-14, "with_the_methods'_highest_and_lowest_ionisation_energies": [2.4e-14, 2.6e-14]}, "kT = 10 eV": {"value": 1.2e-13, "with_the_methods'_highest_and_lowest_ionisation_energies": [1.2e-13, 1.2e-13]}}, "on_G₀W₀'s_levels": {"G₀W₀_levels_[binding_eV,kinetic_eV,electrons,make-up]": [[8.6, 31.4, 2, "99% C 2p"], [9.3, 30.0, 2, "98% C 2p"], [10.8, 27.8, 2, "97% C 2p"], [12.2, 38.5, 4, "72% C 2p, 28% H 1s"], [12.8, 25.3, 2, "94% C 2p"], [13.2, 33.7, 2, "61% C 2p, 36% H 1s"], [14.2, 37.8, 2, "79% C 2p"], [14.5, 33.6, 2, "73% C 2p, 24% H 1s"], [15.0, 33.3, 2, "72% C 2p, 22% H 1s"], [15.5, 37.2, 2, "60% C 2p, 25% H 1s"], [16.0, 33.4, 2, "68% C 2p, 21% H 1s"], [17.2, 28.0, 2, "61% C 2p, 27% H 1s"], [18.5, 35.7, 2, "49% C 2p, 24% C 2s"], [19.7, 39.4, 2, "52% C 2p, 30% C 2s"], [20.2, 39.0, 2, "48% C 2p, 33% C 2s"], [23.3, 43.3, 4, "57% C 2s, 28% C 2p"], [24.8, 41.4, 2, "64% C 2s, 23% C 2p"], [26.6, 39.7, 2, "74% C 2s"], [279.8, 435.4, 16, "99% C 1s", "DFT's"]], "BEB_cross_section_Å²": {"10 eV": 0.401, "12 eV": 1.26, "15 eV": 3.32, "20 eV": 7.43, "30 eV": 13.5, "50 eV": 18.3, "70 eV": 19.2, "100 eV": 18.6, "200 eV": 14.6, "500 eV": 8.47, "1000 eV": 5.11}, "its_peak": {"eV": 72, "Å²": 19.2}, "BEB_rate_coefficient_for_Maxwellian_electrons_m³_per_s": {"kT = 2 eV": 6.8e-16, "kT = 3 eV": 4.8e-15, "kT = 5 eV": 2.8e-14, "kT = 10 eV": 1.4e-13}, "agreement": "Its first level, at 8.56 eV, is 1% above ωB97M-V's vertical ionisation energy. Its peak is 12% above that on Hartree–Fock's levels, and its rate at kT = 3 eV is 9% above theirs."}, "in_ωB97M-V": {"dipole_moment_D": 0.15, "mean_polarisability_Å³": 14.8}, "atoms_in_ωB97X-D3(BJ)_Å": "C 0.000 0.000 0.000; C -0.978 -0.784 -0.464; C -2.436 -0.539 -0.362; C -2.971 0.679 0.088; C -4.349 0.864 0.176; C -5.223 -0.164 -0.186; C -4.707 -1.378 -0.639; C -3.326 -1.560 -0.727; H -0.200 0.937 0.528; H 1.050 -0.277 -0.131; H -0.704 -1.720 -0.966; H -2.302 1.498 0.366; H -4.745 1.821 0.527; H -6.305 -0.016 -0.118; H -5.382 -2.189 -0.928; H -2.926 -2.514 -1.084", "run_times": ["ωB97X-D3(BJ) relaxations of a neutral species, with its vibrations, and its single points in four functionals and with spin–orbit coupling, and its ions at that structure, its Hartree–Fock orbitals and its dipole in small fields, in PySCF (16 atoms): 347 s on 8 vCPUs (AMD EPYC).", "ωB97X-D3(BJ) single points of a neutral and its cation, with the neutral's Hartree–Fock orbitals and G0W0 levels, in PySCF (16 atoms): 57 s on 8 vCPUs (Intel Xeon)."]}